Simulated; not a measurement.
{"formula": "MgGa5O8", "space_group": "F-43m", "property": "plasma frequency and Fermi velocity", "method": {"name": "r²SCAN", "program": "The DFT code and BoltzTraP2 26.3.1", "known_error": "In our tests on 28 metals, its plasma frequencies missed the measured ones by 13% in the median and were mostly too high, most of all in the magnets Fe and FeSn, at 1.7 and 2.6 times the measured."}, "notes": ["BoltzTraP2 interpolated the bands from 56 irreducible k-points. The sums over the Fermi surface are at 300 K, without spin–orbit coupling. The plasma frequency is Drude's, unscreened. All electrons are taken to have one mean free path λ, which isn't calculated. Correlations that make electrons heavier are left out."], "values": {"plasma_frequency_eV": 2.84, "rms_fermi_velocity_1e5_m_per_s": 6.11, "resistivity_times_mean_free_path_1e-16_ohm_m2": 38.2}, "structure": {"cell": {"a": 8.416}, "sites": [["Mg", "4a", 0, 0, 0], ["Ga", "4c", 0.25, 0.25, 0.25], ["Ga", "16e", 0.6265, 0.6265, 0.6265], ["O", "16e", 0.386, 0.386, 0.386], ["O", "16e", 0.8632, 0.8632, 0.8632]], "relaxed_in": "r²SCAN", "starting_structure": "a calculated one from the Alexandria database"}, "ground_state": {"method": "r²SCAN", "program": "dft", "energy_above_hull_meV_per_atom": 117, "magnetic_order": "none"}, "notes_on_the_results": {"notes": ["The remaining notes are on the crystal's structure and ground state.", "The ground state's Fermi level lies about 2.5 eV above a gap of about 2.8 eV, with 1 electron between them for every 14 atoms, and about 0.7 eV below a gap of about 0.4 eV, with 1 hole between them for every 14 atoms."]}, "run_times": {"this_property": ["r²SCAN single point with band energies, 2 runs (14 atoms, 7×7×7 k-mesh): 11 s (bands at 29 k-points) and 14 s (bands at 56 k-points) on 4 vCPUs (AMD EPYC).", "r²SCAN single point with band energies (14 atoms, 7×7×7 k-mesh, bands at 320 k-points): 15 s on 16 vCPUs (AMD EPYC).", "BoltzTraP2, band interpolation and Boltzmann transport, 2 runs (14 atoms, 1 band): 3 s (29 irreducible k-points) and 3 s (56 irreducible k-points) on 4 vCPUs (AMD EPYC).", "Together these used 6.1 vCPU-minutes."]}}